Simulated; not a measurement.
{"material": "amorphous In₆₄Hf₁₉Si₁₇ oxide", "nominal_atomic_percent": {"Hf": 7.09, "In": 23.88, "O": 62.69, "Si": 6.34}, "how_its_cells_were_made": "The learned potential PET-MAD-S 1.6 cooled 6 melts of about 100 atoms (starting temperature 3100 to 3600 K) at 68 to 80 K/ps, with its pressure corrected to DFT's, to 45% of their starting temperature, and then to 300 K in a few ps. VASP, in r²SCAN+rVV10 without spin, then relaxed each glass's atoms and volume at 0 K. Springs kept the hot anions from pairing. So fast a quench leaves more disorder than a real glass has, and the composition may really crystallise or unmix.", "cell": "Number 5 of 6. One cell's values scatter about the glass's.", "atoms_in_the_cell": {"Hf": 7, "In": 24, "O": 64, "Si": 7}, "structure": {"method": "A learned potential's quench, last relaxed in r²SCAN+rVV10 by our DFT code.", "cubic_cell_side_angstrom": 11.093, "positions_angstrom": {"Hf": [[9.31, 3.32, 7.53], [6.67, 5.6, 5.52], [7.63, 8.92, 11.02], [10.52, 9.01, 8.98], [3.32, 3.53, 5.72], [1.66, 6.35, 10.81], [1.68, 6.06, 3.42]], "In": [[0.98, 6.1, 7.25], [3.11, 8.25, 8.64], [4.04, 8.39, 5.32], [3.97, 8.3, 1.76], [4.83, 4.78, 3.06], [3.26, 4.07, 8.85], [2.21, 10.26, 11.09], [0.81, 0.5, 3.19], [4.04, 0.82, 8.45], [0.66, 9.11, 5.85], [7.63, 0.01, 8.25], [6.51, 11.04, 3.58], [9.51, 9.47, 2.83], [8.43, 8.92, 5.83], [0.84, 2.46, 10.13], [6.28, 2.35, 6.5], [10.06, 0.16, 0.28], [10.09, 6.38, 4.86], [8.73, 3.77, 0.06], [6.91, 7.35, 2.95], [3.63, 1.32, 1.64], [8.92, 6.35, 8.35], [1.02, 1.0, 7.01], [5.24, 6.13, 10.72]], "O": [[10.83, 2.23, 8.17], [10.94, 6.99, 0.2], [8.88, 7.79, 9.84], [9.87, 7.95, 7.24], [7.53, 9.3, 3.86], [0.36, 10.09, 10.33], [6.95, 6.44, 7.53], [0.25, 2.43, 3.12], [0.29, 10.19, 7.64], [1.35, 2.75, 5.61], [6.82, 5.29, 3.45], [5.63, 7.32, 4.7], [8.97, 4.45, 9.2], [4.86, 3.16, 1.66], [3.5, 6.22, 9.5], [4.7, 2.0, 4.94], [1.78, 1.28, 0.59], [8.83, 11.01, 6.27], [10.05, 2.17, 11.03], [8.46, 10.28, 1.16], [3.25, 10.18, 9.26], [1.03, 7.43, 8.87], [6.57, 10.6, 10.34], [6.16, 8.5, 1.31], [2.74, 8.1, 0.02], [0.73, 11.04, 5.15], [6.86, 2.17, 0.03], [0.11, 10.25, 1.85], [4.69, 10.41, 4.6], [7.37, 1.45, 4.79], [2.89, 4.52, 3.91], [8.18, 6.91, 5.01], [9.01, 10.32, 9.58], [4.99, 4.59, 5.29], [4.83, 4.0, 10.22], [9.87, 2.37, 5.43], [2.58, 4.89, 7.02], [8.73, 7.63, 1.63], [4.81, 7.96, 7.43], [9.42, 0.38, 3.64], [3.07, 0.6, 6.38], [6.18, 7.74, 9.71], [2.02, 5.73, 1.52], [2.33, 2.01, 8.71], [5.79, 0.49, 7.44], [4.79, 6.33, 1.63], [2.51, 8.61, 6.62], [6.81, 4.67, 0.42], [2.85, 1.03, 3.6], [4.46, 3.01, 7.43], [7.89, 2.05, 7.99], [0.97, 6.92, 5.34], [0.06, 4.66, 4.35], [7.22, 9.05, 7.58], [4.58, 1.21, 10.7], [10.13, 8.67, 4.62], [9.55, 5.03, 1.38], [7.66, 4.03, 6.28], [5.81, 0.52, 1.77], [3.39, 10.27, 1.67], [10.17, 5.24, 6.95], [10.87, 6.79, 2.83], [1.43, 4.48, 9.92], [2.95, 7.66, 3.54]], "Si": [[6.02, 0.71, 0.16], [8.94, 0.99, 5.03], [10.01, 6.55, 1.45], [5.76, 3.41, 0.3], [0.12, 3.07, 4.56], [6.26, 7.84, 8.06], [3.77, 0.65, 4.92]]}}, "density": {"method": "The volume that VASP's r²SCAN+rVV10 gave after the learned potential's quench.", "known_error": "It was 4% from the measured density (root mean square) in 45 oxide glasses and dense films.", "g_per_cm3": 6.36}, "thermal_conductivity": {"method": "Calculated by the harmonic theory of Allen and Feldman, in r²SCAN+rVV10 without spin, by our plane-wave PAW DFT code. That relaxed the cell's atoms again at its volume, to 0.003 eV/Å, and found its force constants by perturbation theory, at 500 eV and Γ. They were interpolated to 4×4×4 wavevectors, with the long-ranged forces of the Born charges. A mode's diffusivity sums its couplings to the others by the heat flux, and we gave that sum's delta function a Gaussian's standard deviation of 1.1 meV, which is four spacings of the lower half of the modes. The modes have Bose–Einstein statistics, and the structure is frozen at every temperature. Anharmonicity, the long free paths of sound waves, any electrons' heat and a film's interfaces are left out.", "known_error": "It usually reads low, and it failed its check on films. For about 55 bulk oxide glasses at room temperature, it gave a median 0.8 of the measured value, and 0.65 to 1.1 for eight in ten. About a quarter of those were measured as diffusivities, which we multiplied by our own heat capacities. For 19 oxide and nitride films the median was 0.8 too, but that range was 0.5 to 1.6, and it predicted the changes between one laboratory's films no better than assuming none. In–Zn and In–Ga–Zn oxides read 0.45 to 0.75, and no oxide of Hf or Zr could be checked. Other temperatures are nearly unchecked, and the cold values can be much lower still, as Si₃N₄'s was at 100 K.", "cautions": ["Some of these results are doubtful; see the notes after them."], "at_300_k_w_per_m_k": 0.689, "along_x_y_and_z_at_300_k_w_per_m_k": [0.717, 0.719, 0.631], "by_temperature_w_per_m_k": {"100 K": 0.402, "150 K": 0.517, "200 K": 0.595, "250 K": 0.65, "300 K": 0.689, "400 K": 0.737, "500 K": 0.764, "600 K": 0.78}, "notes_on_the_results": {"cautions": ["In this cell, some interpolated modes away from Γ are imaginary, and are left out."]}}, "dielectric_response": {"method": "Perturbation theory in r²SCAN+rVV10 by our DFT code, on a shifted 2×2×2 mesh, with the ions' part from the harmonic modes at Γ. One soft mode can dominate that part in a cell.", "known_error": "These weren't themselves checked against measurements. In 356 oxide cells both constants were a median 2% above those of a method in VASP, whose static constant erred by about 25% against measured oxides. That one was 1.6 to 1.8 times too high for five of nine films with much La or Zr, and only 0.4 to 0.6 of the four highest measured constants, those of Nb₂O₅, SrTa₂O₆, LaLuO₃ and a bismuth borate.", "electronic_dielectric_constant": 3.82, "static_dielectric_constant": 15.1, "mean_born_charges_e": {"Hf": 4.98, "In": 3.26, "O": -2.13, "Si": 3.31}}, "run_times": ["r²SCAN+rVV10 relaxation, perturbation theory with a field and Allen–Feldman sums in our DFT code (102 atoms): 773 s on 16 vCPUs (AMD EPYC)."]}